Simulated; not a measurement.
{"formula": "AgTeO3", "space_group": "P2_1/m", "property": "point defect", "of": {"defect": "O vacancy", "site": ["O", "4f", 0.2626, 0.0639, 0.7224]}, "method": {"name": "HSE06 supercell at one k-point, with the atoms held where r²SCAN left them after a search in PBEsol, and corrected for its size", "program": "VASP 6.6.1, with our DFT code for the band gap and the permittivities, and pydefect 0.10.1 for the correction", "known_error": "Seven anion vacancies' levels were 0.5 eV from measured ones on average."}, "notes": ["The remaining notes are on the crystal's structure and ground state.", "r²SCAN puts Cu's and Ag's filled d levels too high, so such a compound's gap is typically 0.8 to 1.5 eV too narrow, and can close."], "caution": "Some of these results are doubtful; see the notes after them.", "structure": {"cell": {"a": 5.484, "b": 7.414, "c": 6.94, "beta": 101.42}, "sites": [["Ag", "2a", 0, 0, 0], ["Ag", "2e", 0.4301, 0.25, 0.1775], ["Te", "2c", 0, 0, 0.5], ["Te", "2e", 0.5171, 0.25, 0.6816], ["O", "2e", 0.6614, 0.25, 0.9448], ["O", "2e", 0.9021, 0.25, 0.4367], ["O", "4f", 0.2271, 0.0108, 0.3253], ["O", "4f", 0.2626, 0.0639, 0.7224]], "relaxed_in": "r²SCAN", "starting_structure": "a calculated one from the Materials Project"}, "values": {"host_band_gap_eV": 2.69, "stable_charges": [0, -2], "transition_levels": [{"charges": "0/-2", "above_valence_band_eV": 1.8, "below_conduction_band_eV": 0.89}]}, "ground_state": {"method": "r²SCAN", "program": "our DFT code", "energy_above_hull_meV_per_atom": 0, "magnetic_order": "none"}, "notes_on_the_results": {"notes": ["Charges from +2 to −2 were calculated, in a supercell of 80 atoms whose images lie 10.9 Å apart. There, at one mean-value k-point, away from Γ, VASP relaxed 16 defect structures with PBEsol, and then, with r²SCAN, the best at each charge that the defect held. A relaxation stops, often at its first step in the second functional, once it is predicted to gain under 4 meV more in the first or 8 meV in the second, and that gain is counted. One that runs out of steps may have up to 50 meV left. The size correction (after Kumagai and Oba) uses a static permittivity taken as 9 to 36 by axis. In our DFT code's perturbation theory with r²SCAN a polar vibration is too near zero in frequency to fix the permittivity, and that vibration is taken as real and very soft. Of three sites it is on the one that is lowest at a charge of 0, by 0.08 and 0.74 eV in PBEsol. Its other charges were started only there, and on another site its levels may differ. Of the four sites that O has, only three were calculated.", "VASP then ran HSE06 on three of the defect's structures and on the perfect cell, with the atoms held. Those are the states that were stable in r²SCAN or might become so, and the hybrid hasn't tested any other charge. The valence-band top is the perfect cell's highest level, moved by r²SCAN's step from its k-point to the true top, and the gap of 2.7 eV is HSE06's by our DFT code. These values leave out spin–orbit coupling, which narrows the ground state's gap by 0.02 eV.", "As the Fermi level rises through the gap, the defect's charge goes from 0 to −2. (0/−2) lies 1.80 eV above the valence-band top and 0.89 eV below the conduction-band bottom. It takes more than one electron at once (negative U), and there the charge −1 lies 0.53 eV higher. No positive state was found to be stable in the gap.", "Counting from the valence-band top, the study from r²SCAN's energies, in the same gap, has (0/−2) at 1.76 eV.", "At a charge of 0, its 2 nearest Te (at first 1.95 to 2.02 Å away) move by up to 0.3 Å outwards and 0.2 Å inwards. At a charge of −2, its 2 nearest Te (at first 1.95 to 2.02 Å away) move by up to 0.1 Å outwards and 0.1 Å inwards.", "At a charge of 0, HSE06 leaves a force of 0.7 eV/Å, net of any in the perfect cell, on an atom, so that state might gain up to some tenths of an eV by relaxing.", "HSE06 often makes so wide a gap too narrow, by a few tenths of an eV or, in the widest, by over 2 eV, so levels may lie further from one edge or both than is given, and one just inside the true gap may be missed.", "Another form of this crystal is 3 meV per atom lower, so this one may be unstable to a distortion that this supercell can't hold."]}, "run_times": {"this_property": ["Our DFT code, r²SCAN single point (20 atoms, 36 k-points): 17 s on 4 vCPUs (AMD EPYC).", "Our DFT code, HSE06 single point with band energies (20 atoms, 45 k-points, bands at 1 k-point): 1.9 min on 16 vCPUs (AMD EPYC).", "Our DFT code, r²SCAN single point with band energies (20 atoms, 72 k-points, bands at 4 k-points): 20 s on 4 vCPUs (AMD EPYC).", "Our DFT code, r²SCAN DFPT Γ-point phonons, permittivity and Born charges with their ground state (20 atoms, 60 k-points, further k-points of its own for the field's response): 1.9 min on 16 vCPUs (AMD EPYC).", "Our DFT code, r²SCAN DFPT Γ-point phonons with their ground state (20 atoms, 224 k-points): 2.6 min on 16 vCPUs (AMD EPYC).", "pydefect, finite-size charge corrections, 15 runs: 2 to 3 s each on 4 vCPUs, summing to 35 s.", "Its runs, timed or not, include those on the perfect crystal, and the semilocal search for the defect's structures."]}}